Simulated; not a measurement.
{"formula": "K4CeY3S8", "space_group": "R-3m", "property": "magnetic ground state among collinear orders", "method": {"name": "r²SCAN+rVV10", "program": "dft", "known_error": "On compounds of Ce, Yb and the actinides in our tests, it told rightly whether a magnet has a net moment or is an antiferromagnet in 29 of 41, and gave moments to 30 of 43 that have no magnetic order. Its competing phases and elements may have used any of our builds. Put on one zero, their energies agreed within 0.13 meV per atom in nine of ten, but about one magnetic run in fifty ended in another state."}, "notes": ["The moments are spins alone, and a site's is that within a sphere whose radius is about 0.4 of its atom's shortest bond.", "r²SCAN leaves the 4f electron of trivalent Ce at the Fermi level, which can make an insulator a metal. A partly filled 4f shell has several states in r²SCAN, and a calculation can end in one that is up to 0.1 eV per atom above the lowest.", "Beside the open 4f shell of trivalent Ce, Eu or Yb, the gap in r²SCAN+rVV10 usually opens at the 4f levels, and was 4 to 8 times too narrow in our tests on five oxides.", "The moment on Ce is the spin alone, without the orbital moment, which opposes the spin and is usually larger."], "caution": "Some of these results are doubtful; see the notes after them.", "structure": {"cell": {"a": 8.149, "c": 21.798}, "sites": [["K", "3a", 0, 0, 0], ["K", "9e", 0.5, 0, 0], ["Ce", "3b", 0, 0, 0.5], ["Y", "9d", 0.5, 0, 0.5], ["S", "6c", 0, 0, 0.2346], ["S", "18h", 0.1624, 0.8376, 0.0979]], "relaxed_in": "r²SCAN+rVV10", "starting_structure": "a calculated one from the Alexandria database"}, "values": {"magnetic_order": "ferromagnetic", "kind_of_order_is_decided_in_this_method": false, "net_moment_μB_per_formula_unit": 1.0, "magnetisation_T": 0.028, "site_moments_μB": {"Ce": 0.99}, "list_of_orders": [{"order": "spins opposed in 2/3 of the Ce–Ce pairs at 8.15 Å and 1/3 at 8.66 Å", "energy_meV_per_magnetic_atom": -0.4}, {"order": "spins opposed in 2/3 of the Ce–Ce pairs at 8.15 Å and 2/3 at 8.66 Å", "energy_meV_per_magnetic_atom": -0.4}, {"order": "parallel spins", "energy_meV_per_magnetic_atom": 0}, {"order": "spins opposed in none of the Ce–Ce pairs at 8.15 Å and all at 8.66 Å", "energy_meV_per_magnetic_atom": 0.0}]}, "ground_state": {"method": "r²SCAN+rVV10", "program": "dft", "energy_above_hull_meV_per_atom": 5}, "notes_on_the_results": {"notes": ["By their coarse meshes of k-points, the list's energies can be several meV off.", "The magnetic order is undecided, since the lowest states are too close to rank with confidence. One of them has opposed spins and no net moment, and the values are for another. The spins lie 8.1 Å or more apart and hardly couple, so they would be paramagnetic at all but the lowest temperatures.", "No state is clearly lower than this one, of those found from five collinear starts. The list's distances and energies, per Ce, are from rougher runs with fewer k-points, on the structure relaxed from parallel spins. With the full k-points, and relaxed only where that promised a gain, the best other state lies 0.1 meV per Ce lower. That is so slight that parallel spins are shown by convention. The list leaves out the state without moments, which lies at +649."]}}